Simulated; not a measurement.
{"formula": "Mn2Mo3O8", "space_group": "P6_3mc", "property": "cell", "units": {"volume": "Å³ per atom", "a": "Å", "c": "Å"}, "notes": ["The measured volume is a single paper's, mostly at room temperature, and other papers' can differ from it by 1 or 2%.", "A calculated cell leaves out zero-point and thermal expansion, unless its method names them.", "The starting structure is a measured one from the Crystallography Open Database, with 26 atoms in the primitive cell.", "The ground states with a U are in r²SCAN+U (U = 1.7 eV on Mn and 2.7 eV on Mo) and PBE+U (U = 3.9 eV on Mn and 4.38 eV on Mo).", "Each ground state has the lowest of a few collinear magnetic orders, which needn't be the real crystal's.", "A method without structure_from relaxed the crystal itself. Its time sums all of its runs on this crystal, with any search of magnetic orders. A method with structure_from starts from that ground state, whose runs its time leaves out, and so does one with relaxed_again_from, which then relaxes the crystal by its own method. Runs on elements and free atoms, which many crystals share, are mostly left out too. Machines differ, so like runs' times can differ severalfold. K-points are counted before symmetry."], "caution": "Some of these results are doubtful; see the notes after them.", "calculated": {"the local density approximation": [{"method": "LDA", "program": "our DFT code", "values": {"volume": 10.73, "a": 5.717, "c": 9.857}, "magnetic_order": "ferrimagnetic", "vCPU_hours": 5.6, "longest_run": "Our DFT code, LDA relaxation (52 atoms, 72 k-points, spin-polarised, 7 steps): 97 s on 16 vCPUs (AMD EPYC)"}], "GGAs": [{"method": "AM05", "program": "VASP 6.6.1", "values": {"volume": 11.19, "a": 5.758, "c": 10.129}, "magnetic_order": "ferrimagnetic"}, {"method": "BLYP", "program": "our DFT code", "values": {"volume": 11.97, "a": 5.896, "c": 10.341}, "magnetic_order": "ferrimagnetic", "vCPU_hours": 2.9, "longest_run": "Our DFT code, BLYP single point (26 atoms, 196 k-points, spin-polarised): 88 s on 16 vCPUs (Intel Xeon)"}, {"method": "PBE", "program": "VASP 6.6.1", "values": {"volume": 11.59, "a": 5.823, "c": 10.264}, "magnetic_order": "ferrimagnetic"}, {"method": "PBE", "program": "our DFT code", "values": {"volume": 11.58, "a": 5.822, "c": 10.261}, "magnetic_order": "ferrimagnetic", "vCPU_hours": 2.7, "longest_run": "Our DFT code, PBE relaxation (26 atoms, 144 k-points, spin-polarised, 11 steps): 2.0 min on 16 vCPUs (AMD EPYC)"}, {"method": "PBEsol", "program": "our DFT code", "values": {"volume": 11.13, "a": 5.757, "c": 10.078}, "magnetic_order": "ferrimagnetic", "vCPU_hours": 2.1, "longest_run": "Our DFT code, PBEsol relaxation (26 atoms, 144 k-points, spin-polarised, 14 steps): 2.0 min on 16 vCPUs (AMD EPYC)"}, {"method": "PBEsol", "program": "VASP 6.6.1", "values": {"volume": 11.14, "a": 5.759, "c": 10.083}, "magnetic_order": "ferrimagnetic"}, {"method": "revPBE", "program": "our DFT code", "values": {"volume": 11.84, "a": 5.851, "c": 10.388}, "magnetic_order": "ferrimagnetic", "vCPU_hours": 4.2, "longest_run": "Our DFT code, revPBE relaxation (26 atoms, 144 k-points, spin-polarised, 14 steps): 2.0 min on 16 vCPUs (AMD EPYC)"}, {"method": "RPBE", "program": "our DFT code", "values": {"volume": 11.93, "a": 5.863, "c": 10.423}, "magnetic_order": "ferrimagnetic", "vCPU_hours": 5.1, "longest_run": "Our DFT code, RPBE single point (52 atoms, 54 k-points, spin-polarised, light settings): 2.4 min on 16 vCPUs (Intel Xeon)"}], "GGAs with dispersion forces": [{"method": "BEEF-vdW", "program": "VASP 6.6.1", "values": {"volume": 11.8, "a": 5.85, "c": 10.355}, "magnetic_order": "ferrimagnetic"}, {"method": "optB86b-vdW", "program": "VASP 6.6.1", "values": {"volume": 11.34, "a": 5.794, "c": 10.138}, "magnetic_order": "ferrimagnetic"}, {"method": "optB88-vdW", "program": "VASP 6.6.1", "values": {"volume": 11.49, "a": 5.824, "c": 10.167}, "magnetic_order": "ferrimagnetic"}, {"method": "PBE+D3", "program": "our DFT code", "caution": "Some of these results are doubtful; see the notes after them.", "values": {"volume": 11.32, "a": 5.791, "c": 10.136}, "magnetic_order": "ferrimagnetic", "vCPU_hours": 2.3, "longest_run": "Our DFT code, PBE+D3 relaxation (26 atoms, 144 k-points, spin-polarised, 11 steps): 76 s on 16 vCPUs (AMD EPYC)"}, {"method": "rev-vdW-DF2", "program": "VASP 6.6.1", "values": {"volume": 11.36, "a": 5.799, "c": 10.139}, "magnetic_order": "ferrimagnetic"}, {"method": "revPBE+D3", "program": "our DFT code", "caution": "Some of these results are doubtful; see the notes after them.", "values": {"volume": 11.31, "a": 5.789, "c": 10.134}, "magnetic_order": "ferrimagnetic", "vCPU_hours": 2.8, "longest_run": "Our DFT code, revPBE+D3 single point (52 atoms, 54 k-points, spin-polarised, light settings): 99 s on 16 vCPUs (Intel Xeon)"}, {"method": "rVV10", "program": "VASP 6.6.1", "values": {"volume": 11.67, "a": 5.868, "c": 10.176}, "magnetic_order": "ferrimagnetic"}, {"method": "vdW-DF-cx", "program": "VASP 6.6.1", "values": {"volume": 11.23, "a": 5.773, "c": 10.12}, "magnetic_order": "ferrimagnetic"}, {"method": "vdW-DF3-opt2", "program": "VASP 6.6.1", "values": {"volume": 11.3, "a": 5.793, "c": 10.113}, "magnetic_order": "ferrimagnetic"}], "meta-GGAs": [{"method": "LAK", "program": "VASP 6.6.1", "values": {"volume": 11.72, "a": 5.845, "c": 10.301}, "magnetic_order": "ferrimagnetic"}, {"method": "MS2", "program": "VASP 6.6.1", "values": {"volume": 11.35, "a": 5.776, "c": 10.218}, "magnetic_order": "ferrimagnetic"}, {"method": "revTPSS", "program": "VASP 6.6.1", "values": {"volume": 11.39, "a": 5.785, "c": 10.222}, "magnetic_order": "ferrimagnetic"}, {"method": "r²SCAN", "program": "our DFT code", "values": {"volume": 11.39, "a": 5.782, "c": 10.231}, "magnetic_order": "ferrimagnetic", "vCPU_hours": 7.6, "longest_run": "Our DFT code, r²SCAN relaxation (52 atoms, 45 k-points, spin-polarised, 13 steps): 1.9 min on 16 vCPUs (AMD EPYC)"}, {"method": "r²SCAN", "program": "VASP 6.6.1", "values": {"volume": 11.4, "a": 5.783, "c": 10.233}, "magnetic_order": "ferrimagnetic"}, {"method": "r²SCAN", "program": "ABINIT 10.8.3", "values": {"volume": 11.43, "a": 5.79, "c": 10.236}, "magnetic_order": "ferrimagnetic"}, {"method": "r²SCAN+D3", "program": "our DFT code", "caution": "Some of these results are doubtful; see the notes after them.", "values": {"volume": 11.29, "a": 5.768, "c": 10.184}, "magnetic_order": "ferrimagnetic", "vCPU_hours": 6.7, "longest_run": "Our DFT code, r²SCAN+D3 relaxation (52 atoms, 45 k-points, spin-polarised, 12 steps): 2.0 min on 16 vCPUs (Intel Xeon)"}, {"method": "r²SCAN+D4", "program": "our DFT code", "values": {"volume": 11.3, "a": 5.771, "c": 10.187}, "magnetic_order": "ferrimagnetic", "vCPU_hours": 7.6, "longest_run": "Our DFT code, r²SCAN+D4 relaxation (52 atoms, 45 k-points, spin-polarised, 14 steps): 4.5 min on 16 vCPUs (Intel Xeon)"}, {"method": "r²SCAN+rVV10", "program": "our DFT code", "values": {"volume": 11.28, "a": 5.769, "c": 10.173}, "magnetic_order": "ferrimagnetic", "vCPU_hours": 7.9, "longest_run": "Our DFT code, r²SCAN+rVV10 single point with band energies (26 atoms, 196 k-points, bands at 40 k-points, spin-polarised): 2.0 min on 16 vCPUs (Intel Xeon)"}, {"method": "SCAN", "program": "VASP 6.6.1", "values": {"volume": 11.33, "a": 5.774, "c": 10.204}, "magnetic_order": "ferrimagnetic"}], "functionals with a Hubbard U": [{"method": "PBE+U", "program": "our DFT code", "caution": "Some of these results are doubtful; see the notes after them.", "values": {"volume": 12.93, "a": 6.287, "c": 9.822}, "magnetic_order": "antiferromagnetic, undecided", "vCPU_hours": 11, "longest_run": "Our DFT code, PBE+U single point (52 atoms, 54 k-points, spin-polarised, light settings): 4.6 min on 16 vCPUs (Intel Xeon)", "notes_on_the_results": {"notes": ["Its relaxation moved far from the starting structure, so its bonding may differ from the real crystal's."]}}, {"method": "r²SCAN+U", "program": "our DFT code", "values": {"volume": 11.54, "a": 5.799, "c": 10.303}, "magnetic_order": "antiferromagnetic", "vCPU_hours": 11, "H100_GPU_hours": 0.0017, "longest_run": "Our DFT code, r²SCAN+U single point (52 atoms, 32 k-points, spin-polarised, light settings): 8.5 min on 4 vCPUs (AMD EPYC 7R43)"}], "hybrid functionals": [{"method": "B3LYP", "program": "our DFT code", "values": {"volume": 11.74, "a": 5.83, "c": 10.371}, "magnetic_order": "ferrimagnetic", "vCPU_hours": 12, "longest_run": "Our DFT code, B3LYP relaxation (26 atoms, 32 k-points, spin-polarised, 8 steps): 4.5 min on 16 vCPUs (AMD EPYC)"}, {"method": "HSE06", "program": "our DFT code", "values": {"volume": 11.41, "a": 5.76, "c": 10.323}, "magnetic_order": "ferrimagnetic", "vCPU_hours": 13, "longest_run": "Our DFT code, HSE06 single point (26 atoms, 32 k-points, spin-polarised): 4.2 min on 16 vCPUs (Intel Xeon)"}, {"method": "HSE06+D3", "program": "our DFT code", "caution": "Some of these results are doubtful; see the notes after them.", "values": {"volume": 11.15, "a": 5.726, "c": 10.214}, "magnetic_order": "ferrimagnetic", "vCPU_hours": 12, "longest_run": "Our DFT code, HSE06+D3 relaxation (26 atoms, 32 k-points, spin-polarised, 8 steps): 4.3 min on 16 vCPUs (AMD EPYC)"}, {"method": "HSEsol", "program": "our DFT code", "values": {"volume": 11.14, "a": 5.72, "c": 10.22}, "magnetic_order": "ferrimagnetic", "vCPU_hours": 18, "longest_run": "Our DFT code, HSEsol relaxation (26 atoms, 32 k-points, spin-polarised, 8 steps): 18 min on 16 vCPUs (Intel Xeon)"}, {"method": "PBE0", "program": "our DFT code", "values": {"volume": 11.41, "a": 5.761, "c": 10.325}, "magnetic_order": "ferrimagnetic", "vCPU_hours": 12, "longest_run": "Our DFT code, PBE0 relaxation (26 atoms, 32 k-points, spin-polarised, 7 steps): 3.8 min on 16 vCPUs (AMD EPYC)"}, {"method": "r²SCAN0", "program": "our DFT code", "values": {"volume": 11.3, "a": 5.742, "c": 10.286}, "magnetic_order": "ferrimagnetic", "vCPU_hours": 12, "longest_run": "Our DFT code, r²SCAN0 relaxation (26 atoms, 32 k-points, spin-polarised, 7 steps): 4.4 min on 16 vCPUs (AMD EPYC)"}, {"method": "r²SCANh", "program": "our DFT code", "values": {"volume": 11.37, "a": 5.765, "c": 10.268}, "magnetic_order": "ferrimagnetic", "vCPU_hours": 13, "longest_run": "Our DFT code, r²SCANh single point (26 atoms, 32 k-points, spin-polarised): 4.0 min on 16 vCPUs (Intel Xeon)"}]}, "without_a_value": [{"methods": ["r²SCAN-L in VASP"], "why": "Our set-up doesn't run it."}, {"methods": ["OFR2 in VASP"], "why": "Our set-up doesn't run it."}], "notes_on_the_results": {"notes_on_several_methods": [{"methods": ["PBE+D3", "revPBE+D3", "r²SCAN+D3", "HSE06+D3"], "note": "D3's coefficients change steeply with this crystal's size, which may have given it a false cell, energy, modulus or magnetic order."}]}}